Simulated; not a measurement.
{"formula": "C14H16N2OS", "space_group": "P2_1", "property": "band gap", "method": {"name": "HSE06, without phonons or spin–orbit coupling, but for the values that name the coupling", "program": "dft", "known_error": ""}, "notes": ["Coordinates of k are in the reciprocal axes of the conventional cell."], "structure": {"cell": {"a": 8.761, "b": 7.547, "c": 10.435, "beta": 110.31}, "sites": [["C", "2a", 0.0019, 0, 0.2086], ["C", "2a", 0.0313, 0.6713, 0.8416], ["C", "2a", 0.0271, 0.452, 0.6732], ["C", "2a", 0.0936, 0.7963, 0.7745], ["C", "2a", 0.0908, 0.5754, 0.6063], ["C", "2a", 0.1319, 0.9792, 0.8344], ["C", "2a", 0.1235, 0.7474, 0.6568], ["C", "2a", 0.2651, 0.5923, 0.2099], ["C", "2a", 0.281, 0.9813, 0.9636], ["C", "2a", 0.3317, 0.1641, 0.0254], ["C", "2a", 0.3225, 0.1848, 0.5834], ["C", "2a", 0.3716, 0.2371, 0.4782], ["C", "2a", 0.4148, 0.6437, 0.3149], ["C", "2a", 0.4731, 0.15, 0.1603], ["H", "2a", -0.0079, 0.2085, 0.0668], ["H", "2a", -0.0021, 0.3188, 0.6334], ["H", "2a", 0.0501, 0.904, 0.1554], ["H", "2a", 0.1147, 0.538, 0.5145], ["H", "2a", 0.147, 0.0723, 0.7593], ["H", "2a", 0.174, 0.8438, 0.6054], ["H", "2a", 0.197, 0.1831, 0.5776], ["H", "2a", 0.2283, 0.2294, 0.0415], ["H", "2a", 0.2675, 0.5664, 0.1078], ["H", "2a", 0.2577, 0.8939, 0.0388], ["H", "2a", 0.2968, 0.2823, 0.3779], ["H", "2a", 0.3651, 0.2459, 0.9524], ["H", "2a", 0.3809, 0.9214, 0.9387], ["H", "2a", 0.4406, 0.0658, 0.2323], ["H", "2a", 0.4199, 0.5907, 0.8539], ["H", "2a", 0.5095, 0.2794, 0.2082], ["O", "2a", 0.0011, 0.5414, 0.125], ["N", "2a", 0.135, 0.578, 0.2394], ["N", "2a", 0.4423, 0.1327, 0.6998], ["S", "2a", 0.4218, 0.7222, 0.4733]], "relaxed_in": "r²SCAN+rVV10", "starting_structure": "a measured one from the Crystallography Open Database"}, "values": {"band_gap_eV": 3.7, "gap_type": "indirect, but nearly direct", "valence_top_at": "zone-boundary point k = (0.5, 0, 0)", "conduction_bottom_at": "Γ", "least_direct_gap_eV": 3.71, "least_direct_gap_at": "zone-boundary point k = (0.5, 0, 0)", "band_gap_with_spin_orbit_eV": 3.7}, "ground_state": {"method": "r²SCAN+rVV10", "program": "dft", "energy_above_hull_meV_per_atom": 235, "band_gap_eV": 2.88, "magnetic_order": "none"}, "notes_on_the_results": {"notes": ["Spin–orbit coupling doesn't change the gap in r²SCAN on this structure, and so is taken not to change HSE06's.", "The remaining notes are on the crystal's structure and ground state.", "Its volume ends 8% smaller than in the measured structure from which it began. The calculation leaves out thermal and zero-point expansion."]}, "run_times": {"this_property": ["HSE06 single point with band energies (68 atoms, 18 k-points, bands at 7 k-points): 71 s on 32 vCPUs (Intel Xeon).", "r²SCAN single point, 2 runs (68 atoms): 16 s (18 k-points) and 82 s (72 k-points) on 16 vCPUs (Intel Xeon).", "r²SCAN single point with band energies, 2 runs (68 atoms, 18 k-points): 18 s (bands at 23 k-points) and 39 s (bands at 68 k-points) on 16 vCPUs.", "r²SCAN+SOC single point with band energies (68 atoms, 18 k-points, with a search for the band edges over many further k-points): 2.7 min on 16 vCPUs (Intel Xeon).", "Together these used 2.0 vCPU-hours.", "Of these, the runs added for a study of the band edges with spin–orbit coupling (methods run: r²SCAN, r²SCAN+SOC) used 85 vCPU-minutes.", "A calculation may also rest on runs that weren't added for it."]}}